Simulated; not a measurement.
{"formula": "V5Fe6Al", "space_group": "Immm", "property": "magnetocrystalline anisotropy and orbital moments", "method": {"name": "r²SCAN with spin–orbit coupling, in the projected form, by second variation, summed by tetrahedra, without the spins' canting", "program": "dft", "known_error": "On 20 ferromagnetic metals in our tests, given their measured structures and orders, it had the measured easy direction for 16 and the anisotropy constant within a factor of two for 10, but another order can reverse its sign. r²SCAN has no unique form for spins that can tilt. On 60 random magnets with small cells, in the DFT code but with smearing, older PAW data and coarser k-meshes, the spin–orbit part in its multicollinear form, which we trust less, differed from the projected form's by a median of 21%, and had the other sign for 6."}, "notes": ["The anisotropy is for 0 K, and includes the dipolar energy. We haven't tested the orbital moments against measurements.", "The remaining notes are on the crystal's structure and ground state.", "r²SCAN puts the magnetic metals Cr, Fe and Co too low in energy beside many of their compounds, so one that has been made can seem unstable, most of all where that element is among its competing phases.", "r²SCAN can give a metal moments that are too large, or that the real one lacks, and can choose the wrong order."], "caution": "Some of these results are doubtful; see the notes after them.", "values": {"anisotropy_constant_MJ_per_m3": 0.029, "anisotropy_energy_meV_per_magnetic_atom": 0.0025, "easy_axis": "a", "hard_axis": "c", "direction_is_clear_of_the_k_point_error": false, "spin_magnetisation_T": 0.38, "orbital_moments_μB": {"spins along a": {"V1": -0.022, "V2": -0.022, "V3": -0.023, "Fe1": 0.046, "Fe2": 0.047}, "spins along b": {"V1": -0.023, "V2": -0.022, "V3": -0.024, "Fe1": 0.048, "Fe2": 0.047}}}, "structure": {"cell": {"a": 4.149, "b": 5.857, "c": 12.375}, "sites": [["V", "2a", 0, 0, 0], ["V", "4i", 0, 0, 0.3372], ["V", "4j", 0.5, 0, 0.1676], ["Fe", "4h", 0, 0.2596, 0.5], ["Fe", "8l", 0, 0.2452, 0.1704], ["Al", "2d", 0.5, 0, 0.5]], "relaxed_in": "r²SCAN", "starting_structure": "a calculated one from the Alexandria database"}, "ground_state": {"method": "r²SCAN", "program": "dft", "energy_above_hull_meV_per_atom": 71, "magnetic_order": "ferrimagnetic"}, "notes_on_the_results": {"notes": ["In the calculated order, spins are opposed in all of the Fe2–V3 pairs at 2.50 Å and in all of the Fe1–V1 pairs at 2.51 Å. An element's sites are numbered as they come in the structure. The real crystal's pattern can be another.", "Spin–orbit coupling is added to the collinear state by second variation. In r²SCAN the spin moments within atomic spheres are V1 −1.30, V2 −1.31, V3 −1.41, Fe1 2.26, Fe2 2.28, Al −0.06 μB. The magnetic atoms are taken to be those of V1, V2, V3, Fe1 and Fe2.", "The easiest direction comes out as a. Spins along b cost 0.0025 meV per magnetic atom more, and along c, the hardest, 0.0036. The barrier between the first two is K = 0.0294 MJ/m³, to within about 0.0227 from the k-points and how they are summed. K is too near its error, so which direction is easier isn't settled.", "In meV per magnetic atom, the energy along b less that along a is made of +0.0066 from spin–orbit coupling in second variation with smearing, −0.0039 from removing the smearing and −0.0002 from the dipolar fields between the atoms (without a sample's shape). Half the change in each element's spin–orbit energy is V +0.0004, Fe +0.0065, Al −0.0001. That splits what two elements cause together equally between them, and would add up to the first part if second order were exact. The shares leave out what removing the smearing adds, so they are at best a rough guide to which element causes the anisotropy.", "Orbital moments are means over a site's atoms, projected on orthogonalised (Löwdin) atomic orbitals, in second variation, and positive where parallel to the atom's spin.", "The anisotropy field 2|K|/M would be 0.192 T and the hardness 0.50, but no field, magnetic hardness or energy product is given as a value, since K's sign isn't settled.", "The dipolar part is summed over the spin density of the run without spin–orbit coupling. It leaves out each atom's field on itself, taking an atom to be all the points that lie nearest to it.", "In its projected form, r²SCAN sees the spin density only along the direction that is being tested, so a tilt of the spins away from that direction has no exchange field. Symmetry lets the spins cant when they lie along some of these directions. The projected form leaves out the energy of that canting, which can exceed the whole anisotropy, and reverse its sign.", "The finest k-mesh has 1,944 points. The directions' energies are summed on it by tetrahedra, which have no smearing but converge more slowly with the k-mesh. The density, the spin and orbital moments and the elements' shares have a Gaussian smearing of 0.1 eV. The PAW data and the cutoff, of 561 eV, are the defaults of the DFT code."]}, "run_times": {"this_property": ["r²SCAN single point (12 atoms, 243 k-points, spin-polarised): 65 s on 4 vCPUs (Intel Xeon).", "NumPy and SciPy, dipolar sum over the spin density: 10 s on 4 vCPUs (Intel Xeon).", "r²SCAN single point with force-theorem magnetic anisotropy, continued from the converged state (12 atoms, 243 k-points, 1,944-point k-mesh for the non-self-consistent bands, spin-polarised): 11 min on 4 vCPUs (Intel Xeon).", "Together these used 49 vCPU-minutes."]}}